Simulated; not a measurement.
{"formula": "CsAgO", "space_group": "I4/mmm", "property": "orbital make-up of the electronic states", "method": {"name": "r²SCAN+rVV10, with Löwdin's projections of the states", "program": "our DFT code", "known_error": "In our tests on 61 crystals, our DFT code and VASP agreed within 0.05 eV on a centre and 1 point on a share nine times in ten, but another choice of orbitals often changes a share by 10 to 60% of itself, and typically moves a centre by 0.1 eV, or by 0.3 for an early metal's d and 0.7 for a metal's p."}, "notes": ["Our DFT code projects the states on free atoms' orbitals, made orthogonal by Löwdin's method, and our own script averages over energy, so counts and shares are approximate.", "A shell's centre is the mean energy of the middle 80% of its filled states, over all its element's atoms, and its marks are the means around their 10% and 90% points. Its count includes its share of the bonds, so a formally empty shell has one too.", "What a shell has below the lowest energy that is counted, as in the 2s bands of N, O and F, is left out, so its count can be short.", "Energies are from the valence-band top, and states are counted down to −12 eV, or −17 for Cs 5p. A shell may have gaps between its marks, so its centre is a mean and needn't be a level. Weight in a distant band can pull a mark far out, and the centre too.", "The shares of the highest filled and the lowest empty state are means over any states that are degenerate with them. Those within 0.3 eV can differ, since a flatter band nearby can outweigh that state.", "The empty d shell of Cs isn't projected on, so the other atoms' shares take in part of that weight.", "These states are calculated without spin–orbit coupling, which would split Cs 5p.", "The remaining notes are on the crystal's structure and ground state.", "A measured crystal that otherwise matches it is reported with a distortion to a lower symmetry, which the calculated one lacks.", "r²SCAN+rVV10 puts Cu's and Ag's filled d levels too high, so such a compound's gap is typically 0.8 to 1.5 eV too narrow, and can close."], "caution": "Some of these results are doubtful; see the notes after them.", "values": {"filled_shells": {"Cs 5p": {"electrons_per_atom": 5.9, "centre_eV": -8.14, "lower_mark_eV": -8.6, "upper_mark_eV": -7.4}, "Ag 4d": {"electrons_per_atom": 9.7, "centre_eV": -3.46, "lower_mark_eV": -4.7, "upper_mark_eV": -1.6}, "O 2p": {"electrons_per_atom": 5.2, "centre_eV": -2.11, "lower_mark_eV": -5.0, "upper_mark_eV": -0.5}}, "shares_within_0.3_eV_of_the_valence_band_top_percent": {"O 2p": 74, "Ag 4d": 22, "the rest": 4}, "shares_within_0.3_eV_of_the_conduction_band_bottom_percent": {"O 2p": 8, "Ag 4d": 8, "the rest": 85}, "shares_of_the_highest_filled_state_percent": {"O 2p": 77, "Ag 4d": 19, "the rest": 5}, "shares_of_the_lowest_empty_state_percent": {"Ag 4d": 2, "the rest": 98}}, "structure": {"cell": {"a": 10.131, "c": 6.129}, "sites": [["Cs", "8i", 0.3036, 0, 0], ["Ag", "8h", 0.3572, 0.3572, 0], ["O", "8j", 0.2144, 0.5, 0]], "relaxed_in": "r²SCAN+rVV10", "starting_structure": "a measured one from the Crystallography Open Database"}, "ground_state": {"method": "r²SCAN+rVV10", "program": "our DFT code", "energy_above_hull_meV_per_atom": 0, "magnetic_order": "none"}, "notes_on_the_results": {"notes": ["The highest energy at which Cs 5p holds most of the states is −7.68 eV, and the next band begins 2.50 eV above that.", "The rest of the states lies in shells that aren't named, such as most elements' outer s, or in no orbital, as between the atoms. At the conduction-band bottom it is so large that the named shells are a poor description. Most metals' empty p shells aren't projected on, so their neighbours' counts and shares take in part of that weight.", "The remaining notes are on the crystal's structure and ground state.", "The crystal's relaxation began in space group I4/m with 12 atoms in the primitive cell, and ended within 0.03 Å of the higher symmetry of space group I4/mmm.", "Learned potentials relaxed some other structures of this formula and put them higher, and DFT didn't calculate them, so one may still be lower."]}, "run_times": {"this_property": ["Our DFT code, r²SCAN+rVV10 single point with density of states (12 atoms, 5×5×5 k-mesh, 11×11×11 k-mesh for the density of states): 21 s on 16 vCPUs (AMD EPYC)."]}}